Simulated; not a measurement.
{"formula": "Li2Mg2NiPtSn2", "space_group": "P-4m2", "property": "relaxed structure and formation energy", "method": {"name": "r²SCAN", "program": "dft", "known_error": "On alloys and other crystals with few anions or none in our tests, it missed measured formation enthalpies by 0.05 eV per atom and volumes by 1.5% on average. Its competing phases and elements may have used any of our builds. Put on one zero, their energies agreed within 0.13 meV per atom in nine of ten, but about one magnetic run in fifty ended in another state."}, "notes": ["A learned potential took the relaxation's first steps, and DFT finished it. No distortion of lower symmetry was looked for, except any that an order of spins or orbitals brings, so the crystal may be unstable against one.", "The values with spin–orbit coupling rest on a further run, with no atom moved. All the others leave it out.", "The hull is built from a list of measured and predicted phases of these elements, in the same method. Most of those were relaxed by a learned potential and then loosely by DFT, which in a few left the potential's cell as it was.", "In our tests the cohesive energies of 22 transition metals missed by 0.4 eV per atom on average, and a compound carries its elements' errors in proportion.", "The states at the Fermi level are averaged over about 0.1 eV.", "A label such as Li1 counts that element's sites, in the structure's order.", "Our list of phases has no other structure of this formula, so none was compared.", "r²SCAN puts grey tin, the reference for Sn, about 0.1 eV per atom too far below white tin, the metal (against the real difference in Mehl et al., arXiv:2010.07168). So a metal's formation energy can be about 0.1 eV too high for each Sn atom, as our fit to measured intermetallics also finds, with a wide scatter. That changes its energy above the hull only where elemental Sn is a competing phase."], "values": {"formation_energy_eV_per_atom": -0.52, "energy_above_hull_meV_per_atom": 2, "cohesive_energy_eV_per_atom": 3.45, "band_gap_eV": 0.0, "states_at_fermi_level_per_eV_per_atom": 0.29, "unenhanced_sommerfeld_coefficient_mJ_per_K2_per_mol_of_atoms": 0.68, "density_g_per_cm3": 7.17, "volume_Å3_per_atom": 16.02, "magnetic_order": "none", "formation_energy_with_spin_orbit_eV_per_atom": -0.512, "band_gap_with_spin_orbit_eV": 0.0, "states_at_fermi_level_with_spin_orbit_per_eV_per_atom": 0.29, "dimensions_of_bonding": 3, "is_polar": false, "nearest_neighbours_Å": {"Li–Sn": 2.7, "Ni–Sn": 2.7, "Li–Mg": 2.75, "Mg–Pt": 2.75}, "neighbours": {"Li1": "4 Sn at 2.70 Å, 4 Mg at 2.75 Å, 4 Ni at 3.17 Å and 2 Pt at 3.19 Å", "Li2": "4 Mg at 2.75 Å, 4 Sn at 2.81 Å, 4 Pt at 3.17 Å and 2 Ni at 3.19 Å", "Mg": "4 Li at 2.75 Å, 2 Ni at 2.75 Å, 2 Pt at 2.75 Å and 5 Sn (1 at 3.09 and 4 at 3.17 Å) [1 more Sn at 3.29 Å]", "Ni": "4 Sn at 2.70 Å, 4 Mg at 2.75 Å and 6 Li (4 at 3.17 and 2 at 3.19 Å)", "Pt": "4 Mg at 2.75 Å, 4 Sn at 2.81 Å and 6 Li (4 at 3.17 and 2 at 3.19 Å)", "Sn": "4 Li (2 at 2.70 and 2 at 2.81 Å), 2 Ni at 2.70 Å, 2 Pt at 2.81 Å and 5 Mg (1 at 3.09 and 4 at 3.17 Å) [1 more Mg at 3.29 Å]"}, "lowest_mixture_of_other_formulas": [{"formula": "LiMgNiSn", "space_group": "F-43m", "share_of_atoms": 0.5, "formation_energy_eV_per_atom": -0.335, "structure_is_from": "OQMD"}, {"formula": "LiMgPtSn", "space_group": "F-43m", "share_of_atoms": 0.5, "formation_energy_eV_per_atom": -0.708, "structure_is_from": "the Materials Project"}], "energy_above_that_mixture_meV_per_atom": 2}, "structure": {"cell": {"a": 4.483, "c": 6.377}, "sites": [["Li", "1a", 0, 0, 0], ["Li", "1c", 0.5, 0.5, 0.5], ["Mg", "2g", 0, 0.5, 0.249], ["Ni", "1b", 0.5, 0.5, 0], ["Pt", "1d", 0, 0, 0.5], ["Sn", "2g", 0, 0.5, 0.7648]], "relaxed_in": "r²SCAN", "before_relaxation": {"source": "a calculated one from the Open Quantum Materials Database", "space_group": "P-4m2", "cell": {"a": 4.508, "c": 6.405}, "sites": [["Li", "1a", 0, 0, 0], ["Li", "1c", 0.5, 0.5, 0.5], ["Mg", "2g", 0, 0.5, 0.2485], ["Ni", "1b", 0.5, 0.5, 0], ["Pt", "1d", 0, 0, 0.5], ["Sn", "2g", 0, 0.5, 0.764]]}}, "notes_on_the_results": {"notes": ["The formation energy is relative to bcc Li, hcp Mg, ferromagnetic fcc Ni, fcc Pt and grey Sn.", "No lower state came from starting with parallel or opposed spins."]}, "run_times": {"relaxation_and_ground_state": ["The learned potential PET-OMat, first guess at the structure, which DFT may not use (8 atoms): 12 s on 4 vCPUs (AMD EPYC).", "r²SCAN single point, 8 runs: from 10 s (8 atoms, 256 k-points, light settings) to 47 s (16 atoms, 128 k-points, spin-polarised, light settings) on 4 vCPUs (Intel Xeon), summing to 3.7 min.", "r²SCAN single point (16 atoms, 128 k-points, spin-polarised, light settings): 16 s on 16 vCPUs (Intel Xeon).", "r²SCAN relaxation (8 atoms, 294 k-points, 5 steps): 26 s on 4 vCPUs (Intel Xeon).", "r²SCAN relaxation (8 atoms, 720 k-points, 4 steps): 14 s on 16 vCPUs (Intel Xeon).", "r²SCAN single point with band energies (8 atoms, 360 k-points, bands at 186 k-points): 25 s on 4 vCPUs (Intel Xeon).", "r²SCAN single point with density of states (8 atoms, 245 k-points, 1,960-point k-mesh for the density of states): 31 s on 4 vCPUs (Intel Xeon).", "r²SCAN+SOC single point with density of states (8 atoms, 245 k-points, 1,960-point k-mesh for the density of states): 41 s on 16 vCPUs (Intel Xeon).", "Together these used 40 vCPU-minutes."]}}